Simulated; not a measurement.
{"formula": "La2ZnRhO6", "space_group": "P2_1/c", "property": "band gap and magnetic moments under pressure", "method": {"name": "r²SCAN, from cells of slightly less and more volume with the shape and atoms relaxed, at 0 K", "program": "dft", "known_error": "In our tests of r²SCAN on nine mostly stiff crystals without moments, the gap's dE/d ln V was on average 1.0 eV from the measured one and its dE/dP 7 meV per GPa, though a soft crystal's error per GPa can be many times that, and those tests say nothing of a magnet's slopes."}, "notes": ["The remaining notes are on the crystal's structure and ground state.", "r²SCAN can choose the wrong magnetic order, or give one to a crystal that really has none."], "caution": "Some of these results are doubtful; see the notes after them.", "values": {"gap_slope_with_pressure_meV_per_GPa": -6.9, "gap_slope_with_log_volume_eV": 1.12, "least_direct_gap_slope_with_log_volume_eV": 0.57, "log_moment_slope_with_log_volume": 0.13, "hydrostatic_bulk_modulus_GPa": 163}, "structure": {"cell": {"a": 5.586, "b": 5.672, "c": 9.612, "beta": 125.11}, "sites": [["La", "4e", 0.2369, 0.0472, 0.7486], ["Zn", "2a", 0, 0, 0], ["Rh", "2d", 0.5, 0, 0.5], ["O", "4e", 0.1604, 0.2066, 0.4527], ["O", "4e", 0.2572, 0.7152, 0.4559], ["O", "4e", 0.3394, 0.0187, 0.2549]], "relaxed_in": "r²SCAN", "starting_structure": "a measured one from the Crystallography Open Database"}, "ground_state": {"method": "r²SCAN", "program": "dft", "energy_above_hull_meV_per_atom": 0, "band_gap_eV": 0.07, "magnetic_order": "ferromagnetic", "kind_of_order_is_decided_in_this_method": false}, "notes_on_the_results": {"notes": ["With 1% less and more volume (steps of 0.01 in ln V), and the shape and atoms relaxed, in the same magnetic order, the pressure changes by +1.67 and −1.59 GPa, which is a bulk modulus of 163 GPa. Each 1% of volume changes a by 0.21%, b by 0.49% and c by 0.28%, and the angles too.", "The r²SCAN gap changes by −11 meV when squeezed and by +11 meV when stretched, so dE/d ln V is 1.12 eV and dE/dP is −6.9 meV per GPa.", "The least direct gap changes by −6 meV when squeezed and by +6 meV when stretched, so its dE/d ln V is 0.57 eV and its dE/dP is −3.5 meV per GPa.", "The integral of the spin density's size, which is 0.11 μB per atom, changes by −0.13% when squeezed and by +0.13% when stretched, so d ln m/d ln V is 0.13. The net moment doesn't change.", "Its elastic constants didn't settle whether the structure is mechanically stable, and these results are for it with its symmetry kept.", "A slope of under 1 eV in the volume is within the method's error, so even its sign is unsure.", "The remaining notes are on the crystal's structure and ground state.", "The magnetic order is undecided, since the lowest states are too close to rank with confidence.", "The gap depends on the order: in r²SCAN and on the same k-points, another state, with opposed spins and no net moment, has a gap of 0.30 eV.", "Without a U, the gap in r²SCAN of a compound with moments on an open d shell can be several times too narrow.", "The ground state leaves out spin–orbit coupling, which is strong on Rh, and can change or remove the moments, and with them the order and any gap."]}, "run_times": {"this_property": ["r²SCAN relaxation in a fixed cell, 7 runs (20 atoms, 350 k-points, spin-polarised): from 81 s (1 step) to 5.0 min (6 steps) on 16 vCPUs (AMD EPYC), summing to 25 min.", "r²SCAN single point with band energies, 3 runs (20 atoms, 350 k-points, bands at 264 k-points, spin-polarised): 82 to 95 s each on 16 vCPUs (AMD EPYC), summing to 4.5 min.", "Together these used 7.8 vCPU-hours."]}}